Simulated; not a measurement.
{"subject": "Segregation of Ti to the coincidence interface of Rh(111) with β-Si3N4(0001)", "series": ["Guests at the coincidence interface of Rh(111) with β-Si3N4(0001), in which the guest changes", "Ti at the interfaces of Rh (fcc), in which the other material or the faces that meet changes"], "method": "Plane-wave PAW r²SCAN, at a cutoff of 510 eV, with no spin–orbit coupling, zero-point energy or entropy. The periodic cell has 293 sites and one guest for every 1.56 nm² of the interface, 13.4 Å from its images. Its size is fixed, and its second interface, whose atoms are held, is 10.7 Å away across the Rh. The learned potential PET-MAD proposed forms at the interface from 33 starts. r²SCAN relaxed 8 of those forms, mostly the likeliest to be lowest. The perfect crystal, in a cell of 108 sites, was searched likewise. The starts had the guest both on sites and in holes, and an atom that it replaces goes to the perfect crystal. A guest beside a vacancy wasn't tried, and a large one may lie lower there. Nor was it tried on the sites of the Si3N4 or inside that, where it may lie lower. Relaxations ran to 0.015 eV/Å, looser than the program's default, on 2 k-points with a Gaussian smearing of 0.25 eV. Each energy is a single point on 19 k-points, at a smearing of 0.15 eV, with a search for lower electronic states, extrapolated to no smearing. In those the program solves a few k-points and interpolates to the rest, which isn't its default, and the search's trials take a coarser mesh. The other cells' meshes are about as dense. The other methods are such single points on r²SCAN's lowest structures, scaled to their own volume of Rh: PBEsol (480 eV, lengths × 0.9943) and RPBE (480 eV, lengths × 1.0142). Neighbours are an element's atoms up to 1.25 times as far as its nearest. A segregation energy is a form's energy less that of the guest's lowest form in the perfect crystal, so a negative one means that the interface binds it. Whether the guest would dissolve or precipitate isn't tested.", "known_errors": "In our tests on 6 cases at interfaces, twice the area moved the lowest segregation energy by 0.04 eV on average (8% of the mean size, and at most 0.11 eV), and the change in the work of separation by 0.07 eV on average (8% of the mean size, and at most 0.18 eV). Harder searches on other potentials found a form over 0.05 eV lower, in the bulk or at the interface, in none of 20 random cases, and on the faces in 4 of 20. None of those tests had a compound wire or SiO2. ", "lab_check": "Too few measurements could be compared to pass or fail our segregation energies at interfaces. Against the only one, a loosely measured enthalpy at Al's interface with Al₂O₃, r²SCAN bound the guest too weakly, by 57% of the measured size.", "clean_interface": {"method": "r²SCAN", "surface_cells_of_wire_and_partner": [25, 3], "angle_between_their_shortest_lattice_vectors_deg": 30.0, "wire_strain_percent": 0, "partner_principal_strains_percent": [2.0, 2.0], "wire_thickness_A": 10.7, "partner_thickness_A": 12.0, "wire_atoms_in_a_full_layer": 25, "wire_atoms_added_at_the_interface": 0, "wires_outer_layers": [{"atoms": 25, "spacing_from_the_partners_first_layer_A": 1.95}], "pairs_across_the_interface": {"Rh-N": {"shortest_A": 2.08, "within_2.56_A": {"pairs_per_nm2": 11.5, "mean_A": 2.2}}, "Rh-Si": {"shortest_A": 2.26, "within_3.04_A": {"pairs_per_nm2": 19.2, "mean_A": 2.67}}}, "work_of_separation_J_m2": 2.5, "work_of_parting_one_layer_within_the_wire_J_m2": 3.88, "found_by": "learned potentials' searches over translations and the number of the wire's atoms, with the lowest forms relaxed in r²SCAN. The orientation and termination were chosen, and the interface was kept sharp."}, "in_the_perfect_crystal": [{"form": "in place of Rh", "r²SCAN": {"site_without_the_guest": {"neighbours": "12 Rh at a mean 2.69 Å", "Voronoi_volume_A3": 13.7}, "guest_to_neighbours_A": {"Rh": [2.67, 2.68, 2.68, 2.68, 2.68, 2.68, 2.68, 2.68, 2.68, 2.68, 2.68, 2.68]}, "guest_Voronoi_volume_A3": 13.5, "largest_move_of_the_host_A": 0.03, "guest_Bader_charge_e": 1.56}}], "at_the_interface": [{"form": "in place of Rh, 0.9 Å from the plane", "such_places_per_nm2": 1.92, "r²SCAN": {"site_without_the_guest": {"neighbours": "1 N at a mean 2.08 Å and 9 Rh at a mean 2.71 Å", "Voronoi_volume_A3": 14.3}, "guest_to_neighbours_A": {"N": [1.99], "Rh": [2.65, 2.65, 2.66, 2.66, 2.67, 2.81, 2.85, 2.89, 2.91]}, "guest_Voronoi_volume_A3": 14.3, "largest_move_of_the_host_A": 0.14, "guest_Bader_charge_e": 1.66, "segregation_energy_eV": -0.51}}, {"form": "in place of Rh, 0.8 Å from the plane", "such_places_per_nm2": 1.92, "r²SCAN": {"site_without_the_guest": {"neighbours": "1 N at a mean 2.11 Å and 9 Rh at a mean 2.72 Å", "Voronoi_volume_A3": 14.3}, "guest_to_neighbours_A": {"N": [2.03], "Rh": [2.58, 2.61, 2.64, 2.67, 2.72, 2.76, 2.78, 2.8, 2.83]}, "guest_Voronoi_volume_A3": 13.8, "largest_move_of_the_host_A": 0.15, "guest_Bader_charge_e": 1.65, "segregation_energy_eV": -0.43}}, {"form": "in place of Rh, 3.2 Å from the plane", "such_places_per_nm2": 0.64, "r²SCAN": {"site_without_the_guest": {"neighbours": "12 Rh at a mean 2.69 Å", "Voronoi_volume_A3": 13.8}, "guest_to_neighbours_A": {"Rh": [2.64, 2.65, 2.65, 2.68, 2.68, 2.68, 2.68, 2.68, 2.68, 2.71, 2.71, 2.71]}, "guest_Voronoi_volume_A3": 13.6, "largest_move_of_the_host_A": 0.03, "guest_Bader_charge_e": 1.57, "segregation_energy_eV": -0.4}}, {"form": "in place of Rh, 3.2 Å from the plane", "such_places_per_nm2": 1.92, "r²SCAN": {"site_without_the_guest": {"neighbours": "12 Rh at a mean 2.69 Å", "Voronoi_volume_A3": 13.8}, "guest_to_neighbours_A": {"Rh": [2.57, 2.64, 2.66, 2.66, 2.67, 2.68, 2.68, 2.69, 2.71, 2.71, 2.72, 2.77]}, "guest_Voronoi_volume_A3": 13.6, "largest_move_of_the_host_A": 0.08, "guest_Bader_charge_e": 1.57, "segregation_energy_eV": -0.32}}, {"form": "in place of Rh, 3.2 Å from the plane", "such_places_per_nm2": 1.92, "r²SCAN": {"site_without_the_guest": {"neighbours": "12 Rh at a mean 2.70 Å", "Voronoi_volume_A3": 14.0}, "guest_to_neighbours_A": {"Rh": [2.61, 2.65, 2.65, 2.65, 2.67, 2.67, 2.7, 2.71, 2.72, 2.77, 2.78, 2.79]}, "guest_Voronoi_volume_A3": 13.9, "largest_move_of_the_host_A": 0.05, "guest_Bader_charge_e": 1.57, "segregation_energy_eV": -0.27}}, {"form": "interstitial, 1.1 Å from the plane, towards the Si3N4", "such_places_per_nm2": 1.92, "r²SCAN": {"nearest_site_of_the_clean_cell_A": 2.23, "guest_to_neighbours_A": {"N": [2.11, 2.19, 2.24, 2.58], "Rh": [2.39, 2.67], "Si": [2.66, 2.73, 2.97, 3.03, 3.04, 3.08]}, "guest_Voronoi_volume_A3": 13.0, "largest_move_of_the_host_A": 0.44, "guest_Bader_charge_e": 1.74, "segregation_energy_eV": -0.24}}, {"form": "in place of Rh, 1.0 Å from the plane (the tightest site)", "such_places_per_nm2": 1.92, "r²SCAN": {"site_without_the_guest": {"neighbours": "1 N at a mean 2.08 Å, 1 Si at a mean 2.40 Å and 9 Rh at a mean 2.69 Å", "Voronoi_volume_A3": 12.8}, "guest_to_neighbours_A": {"N": [1.96], "Si": [2.54], "Rh": [2.55, 2.55, 2.57, 2.62, 2.72, 2.76, 2.78, 2.79, 2.92]}, "guest_Voronoi_volume_A3": 12.7, "largest_move_of_the_host_A": 0.12, "guest_Bader_charge_e": 1.62, "segregation_energy_eV": -0.21}}, {"form": "in place of Rh, on the plane (the roomiest site)", "such_places_per_nm2": 1.92, "r²SCAN": {"site_without_the_guest": {"neighbours": "9 Rh at a mean 2.67 Å, 2 Si at a mean 3.23 Å and 5 N at a mean 3.43 Å", "Voronoi_volume_A3": 15.2}, "guest_off_that_site_A": 1.16, "guest_to_neighbours_A": {"N": [2.19, 2.36, 2.42], "Rh": [2.42, 2.53, 2.79, 2.88], "Si": [2.76, 2.97, 3.01]}, "guest_Voronoi_volume_A3": 14.5, "largest_move_of_the_host_A": 0.26, "guest_Bader_charge_e": 1.66, "segregation_energy_eV": -0.08}}], "lowest_form": {"segregation_energy_eV": {"r²SCAN": -0.51, "PBEsol": -0.5, "RPBE": -0.52}, "agreement": "The methods agree on the sign. In r²SCAN, PBEsol and RPBE the interface binds the guest. They span 0.02 eV, or 4% of the largest."}, "cohesion": {"method": "The cell is parted between its two materials by 13 Å of vacuum, with a dipole correction, and relaxed. The change in the work of separation is the guest's energy on the faces less that in its lowest form at the interface (Rice and Wang's measure), so a positive one strengthens it and a negative one embrittles it. This is ideal brittle parting, with no plasticity, and it matters only as far as the guest gathers there. r²SCAN relaxed 6 of the potential's forms on the faces. The two materials stay joined at the cell's second interface.", "lab_check": "This sort missed its lab check, of the sign of a guest's effect on adhesion. With the guest in the lowest form that counted on either face, r²SCAN (in some cases r²SCAN+rVV10) had the right sign in 12 of 13 cases where it lowers a measured adhesion, and in 6 of 11 where it raises one (3 of 11 before we found values on oxides' faces unsound, and stopped counting them). With the guest kept on the wire's face those were 9 of 13 and 9 of 11. Most of the measurements are loose, and a bare face can be far more reactive than a real one.", "doubts": ["Some of these results are doubtful; see the notes after them."], "with_the_guest_on_the_face_of_the_wire": {"form": "in place of Rh, 2.1 Å beneath the outermost plane of the face of Rh", "r²SCAN": {"site_without_the_guest": {"neighbours": "12 Rh at a mean 2.68 Å", "Voronoi_volume_A3": 13.5}, "guest_to_neighbours_A": {"Rh": [2.61, 2.61, 2.61, 2.67, 2.67, 2.67, 2.67, 2.67, 2.67, 2.72, 2.72, 2.72]}, "guest_Voronoi_volume_A3": 13.4, "largest_move_of_the_host_A": 0.03, "guest_Bader_charge_e": 1.57, "change_in_work_function_eV": -0.03, "segregation_energy_eV": -0.45}, "change_in_work_of_separation_eV_per_guest": {"r²SCAN": 0.06, "PBEsol": 0.09, "RPBE": 0.12}, "at_this_coverage": {"r²SCAN": {"J_m2": 0.01, "percent_of_the_clean_work": 0.2}}, "agreement": "The methods agree on the sign. In r²SCAN, PBEsol and RPBE it raises the work of separation of the interface. They span 0.06 eV, or 50% of the largest."}, "with_the_guest_on_the_face_of_the_other_material": {"form": "added, 0.2 Å beyond the outermost plane of the face of Si3N4", "r²SCAN": {"guest_to_neighbours_A": {"N": [1.98, 2.01, 2.09], "Si": [2.54, 2.76, 3.05, 3.11]}, "largest_move_of_the_host_A": 1.26, "guest_Bader_charge_e": 1.89, "change_in_work_function_eV": -0.26, "segregation_energy_eV": 1.09}, "change_in_work_of_separation_eV_per_guest": {"r²SCAN": 1.6, "PBEsol": 1.19, "RPBE": 1.53}, "at_this_coverage": {"r²SCAN": {"J_m2": 0.16, "percent_of_the_clean_work": 6.6}}, "agreement": "The methods agree on the sign. In r²SCAN, PBEsol and RPBE it raises the work of this parting, which isn't the easiest. They span 0.41 eV, or 26% of the largest."}, "notes_on_the_results": {"doubts": ["In r²SCAN, on the faces, the cell without the guest is magnetic, which may be an artefact.", "So its faces are metastable, and the value of a guest that disturbs them is unsure by up to about 0.7 eV.", "The bare Si3N4 is rough and soft. "]}}, "structure": {"about": "The lowest form at the interface, relaxed in r²SCAN, in Å, from the guest outwards. The interface is normal to z.", "cell": [[13.437, 0.0, 0.0], [-6.718, 11.637, 0.0], [0.0, 0.0, 22.73]], "atoms": "Ti 0.00 0.00 0.00; N -0.64 0.63 1.77; Rh 2.65 0.03 -0.12; Rh 1.28 2.29 -0.41; Rh 1.35 -2.29 -0.11; Rh -1.38 2.27 -0.21; Rh -1.31 -2.29 -0.40; Rh -1.34 0.73 -2.36; Rh -2.83 -0.11 -0.29; Rh 1.33 0.75 -2.46; Rh 0.02 -1.52 -2.47; Si -2.34 0.95 1.74; Si 0.31 0.62 3.19; Si -2.03 -2.17 1.74; N 1.33 -0.80 3.11; N -3.04 -0.70 1.81; Si 1.77 2.81 1.74; N 1.00 -3.26 1.70; Rh 2.62 -1.51 -2.44; Rh -0.04 3.12 -2.46; Si 0.59 -2.39 3.14; N 3.59 0.19 1.72; Rh -2.71 -1.57 -2.48; N 1.31 2.03 3.22; N -1.12 -2.20 3.21; Si 3.06 -0.62 3.14; Rh 0.02 4.57 -0.07; Rh 0.05 -4.58 -0.11; Rh 3.98 -2.25 -0.39; N -2.88 1.76 3.17; Rh -4.06 2.30 -0.26; Rh 3.95 2.50 -0.29; N -0.69 0.64 4.62; Rh 3.98 0.81 -2.41; Rh -2.69 3.06 -2.41; Rh 1.36 -3.85 -2.40; Rh -1.35 -3.89 -2.45; Rh -4.07 0.77 -2.43; Rh 2.65 3.14 -2.50; Rh -4.15 -2.42 -0.07; Rh -0.02 1.56 -4.61; Rh -1.36 -0.75 -4.62; N 1.17 4.45 1.70; Rh 1.33 -0.76 -4.70; N 3.55 2.95 1.80; N -3.14 -3.53 1.70; Si 4.65 1.54 1.74; Si -4.80 -1.03 1.79; Si -2.44 0.85 4.60; Rh -2.65 -4.58 -0.07; Rh -2.72 4.54 -0.22; Rh 5.33 0.06 -0.16; N 3.78 -2.19 3.21; Si 1.68 -4.85 1.74; Si 4.23 -2.98 1.73; Rh 2.86 -4.69 -0.28; Rh 2.65 4.83 -0.06; Rh -5.53 0.10 -0.21; Si -2.13 -2.19 4.62; Rh -0.02 -3.10 -4.63; Rh -2.71 1.56 -4.62; Rh 2.68 1.56 -4.64; N -3.16 -0.77 4.58; N -3.12 4.31 1.81; N 1.09 -3.25 4.59; Si 1.82 2.91 4.62; N -5.49 0.52 1.81; N 3.57 0.25 4.59; Si -3.65 3.34 3.09; N 3.45 -4.59 1.80; Rh -1.34 5.44 -2.31; Rh -5.40 -1.55 -2.31; Rh 1.32 5.43 -2.41; Si 0.29 0.64 6.05; Rh -4.04 -3.88 -2.42; Rh 5.38 -1.53 -2.45; Rh 4.05 -3.85 -2.48; Rh 2.66 -3.09 -4.61; Rh 4.02 -0.77 -4.61; Rh -4.06 -0.75 -4.60; Rh -1.38 3.89 -4.61; Rh 1.31 3.90 -4.63; Rh -2.71 -3.11 -4.63; N 1.33 -0.78 6.03; Si 0.65 5.37 3.10; Si -2.10 5.68 1.79; Si 0.61 -2.39 6.03; N 1.10 4.52 4.57; N -5.37 -1.88 3.19; Si -3.67 -4.45 3.09; N 1.32 2.07 6.06; N -1.08 5.61 3.19; N -1.14 -2.21 6.05; N 3.57 3.10 4.57; N -3.15 -3.63 4.57; N 1.24 -5.71 3.17; N 5.63 1.61 3.17; Rh -5.39 3.12 -2.45; Si 4.61 1.67 4.59; Si 3.08 -0.59 6.03; Si -4.91 -0.97 4.60; Rh -0.02 0.05 -6.83; N -5.39 3.10 3.03; N -2.92 1.69 6.05; Si 1.80 -4.86 4.60; N -3.15 4.14 4.59; Si -6.06 1.47 3.09; N 5.95 -3.26 1.69; Si 4.28 -3.06 4.62; Rh 6.62 -2.31 -0.07; Rh -5.35 4.68 -0.25; Rh -4.02 5.42 -2.43; Rh -6.76 2.39 -0.26; Rh 1.33 -5.41 -4.59; Rh 5.35 1.56 -4.59; Rh -6.79 0.80 -2.40; Rh 5.52 -4.70 -0.06; Rh -1.35 -5.44 -4.60; Rh -4.04 3.88 -4.62; Rh 4.04 3.90 -4.60; N -5.61 0.64 4.59; Rh -5.41 1.56 -4.63; Rh -1.35 2.34 -6.78; Rh -1.38 -2.32 -6.79; Rh 1.33 2.35 -6.79; Rh -2.72 0.02 -6.79; Rh 1.30 -2.34 -6.83; Rh 2.71 -0.01 -6.84; N 3.56 -4.67 4.58; N 3.80 -2.20 6.05; Si -2.11 5.55 4.60; N -0.70 0.66 7.48; Rh 5.38 -3.09 -4.63; Si -3.65 3.30 6.02; Si -2.45 0.84 7.50; Si 0.62 5.37 6.01; Si -2.11 -2.19 7.51; Rh 6.71 -3.86 -2.42; Rh 6.71 -0.75 -4.60; Rh 4.01 -5.45 -4.59; N -3.15 -0.77 7.51; Rh -0.03 -4.64 -6.77; Rh -4.07 -2.28 -6.76; N 1.09 -3.24 7.47; N 6.03 -3.23 4.57; Rh 4.03 2.34 -6.78; Rh 4.02 -2.33 -6.79; Rh -4.04 2.33 -6.78; Rh -0.03 4.64 -6.82; Si 1.82 2.91 7.51; N -1.13 5.54 6.04; N 3.58 0.26 7.47; N -5.41 -1.81 6.04; Si 7.00 -3.27 3.09; Si -3.64 -4.46 6.01; N 5.58 1.66 6.04; N 1.31 -5.69 6.05; Si -6.47 4.48 3.10; Rh 5.36 -0.01 -6.77; Rh 2.67 -4.67 -6.78; N -5.39 3.10 6.01; Rh 2.72 4.67 -6.76; Rh -2.68 -4.65 -6.82; Si -6.10 1.49 6.02; Rh -5.38 0.03 -6.89; Rh -2.73 4.66 -6.89; N 1.09 4.51 7.46; N -3.14 -3.62 7.46; N 3.56 3.10 7.51; Si 0.28 0.64 8.92; Si 4.61 1.69 7.49; N -7.58 4.46 1.81; Rh -6.70 5.49 -2.38; Si -4.90 -0.96 7.48; Rh -8.08 3.16 -2.43; Rh -6.73 3.90 -4.63; Rh -0.16 -1.49 -8.93; N 1.33 -0.77 8.94; Rh 1.44 0.88 -8.93; N -3.14 4.13 7.46; Si 1.82 -4.85 7.49; Si 4.27 -3.04 7.51; Rh -1.33 0.83 -9.10; Si 0.63 -2.38 8.91; Rh -7.95 4.74 -0.21; N 1.30 2.07 8.96; N -1.12 -2.21 8.95; Rh 8.05 -4.65 -0.29; N -5.63 0.64 7.46; Si 3.07 -0.57 8.91; Rh -2.76 -1.50 -8.92; Rh 2.69 -1.69 -8.93; N 3.56 -4.65 7.51; Si -2.12 5.56 7.48; N -2.93 1.68 8.94; Rh 0.10 3.11 -9.21; Rh 6.68 -5.42 -4.57; Rh 8.06 -3.08 -4.57; N 8.05 -4.66 3.00; Si 7.00 -3.24 6.01; Rh 5.34 -4.69 -6.75; N -7.42 4.52 4.59; Rh 6.69 -2.30 -6.82; Rh 2.73 3.14 -8.92; Rh -6.75 2.33 -6.79; Rh -5.40 4.68 -6.79; Rh -2.62 3.16 -8.96; Si -6.43 4.52 6.02; N 3.80 -2.17 8.95; Rh 1.27 -3.87 -9.10; Rh 4.04 0.74 -9.10; Rh -1.41 -3.77 -9.21; Rh -4.04 0.81 -9.18; N 6.02 -3.21 7.46; Si -3.64 3.29 8.90; N -0.75 0.61 10.32; Si 0.61 5.38 8.90; Rh -4.05 -3.84 -8.86; Rh 1.35 5.43 -8.86; Si -9.28 4.64 1.80; Rh 4.01 -3.94 -8.92; N -1.14 5.56 8.91; N -5.40 -1.80 8.91; Si -3.64 -4.46 8.90; Rh -5.37 -1.54 -9.05; Rh -1.38 5.45 -9.05; N 5.58 1.69 8.94; N 1.33 -5.69 8.95; Si -2.48 0.82 10.42; Rh 5.30 -1.64 -9.21; Rh -5.39 3.11 -8.90; Si -2.09 -2.21 10.43; N 1.17 -3.26 10.32; N -5.39 3.11 8.93; Si -6.11 1.50 8.90; N 3.56 0.34 10.32; Si 0.14 0.62 -10.94; N -3.13 -0.79 10.49; Si 1.79 2.90 10.43; N 8.04 -4.66 6.00; Rh -9.43 5.46 -2.31; N 1.33 -0.77 -11.03; N 1.07 2.11 -10.90; N -1.04 -2.43 -10.90; Rh -6.73 0.69 -8.96; Si 0.71 -2.49 -10.94; Si -9.16 4.71 4.61; N 1.13 4.51 10.31; N -3.14 -3.58 10.31; Si 3.12 -0.44 -10.94; Rh -4.08 5.44 -9.18; N -3.03 1.69 -10.89; N -7.41 4.54 7.47; Rh 8.05 -4.65 -6.70; N 3.54 3.11 10.49; Si -4.88 -0.97 10.38; Si 4.61 1.73 10.42; N -3.14 4.17 10.32; Rh -8.06 4.65 -6.89; Si 1.85 -4.86 10.42; N -9.72 5.57 3.19; Si 4.28 -3.01 10.43; N -5.60 0.63 10.32; N 3.95 -1.99 -10.90; Rh 6.68 -3.89 -8.86; Si 7.01 -3.22 8.90; Rh 9.40 -5.44 -4.57; Si -6.42 4.53 8.90; Si -2.11 5.60 10.38; N 3.58 -4.62 10.49; Si -3.64 3.35 -10.98; Si 0.61 5.36 -11.01; N 5.99 -3.23 10.31; N -1.07 5.53 -11.03; N 5.64 1.78 -10.89; N 1.38 -5.78 -10.89; Si -3.62 -4.45 -11.01; N -5.46 -1.85 -11.03; Rh -6.82 5.49 -8.96; Rh -8.06 3.09 -9.18; Si -6.06 1.47 -10.98; N -5.39 3.11 -11.02; N -9.64 5.57 6.04; Si -9.16 4.71 7.48; N 8.04 -4.65 8.91; Si 6.99 -3.21 -11.01; N -7.44 4.53 10.32; Si -6.48 4.50 -10.98; Rh -9.43 5.41 -9.05; N -9.64 5.57 8.91; N 8.05 -4.65 -11.11; Si -9.19 4.71 10.38; N -9.65 5.64 -11.03"}, "run_times": ["relaxations with the learned potential PET-MAD, which propose the guest's sites, 3 runs (108 to 293 atoms): 91 to 408 s each on 16 vCPUs (AMD EPYC).", "r²SCAN relaxation, 4 runs (108 to 109 atoms): 135 to 463 s each on 8 vCPUs (AMD EPYC, Intel Xeon).", "r²SCAN single point, with a search for lower electronic states, in the DFT code, 13 runs (108 to 294 atoms): 35 to 326 s each on one H200.", "r²SCAN single point, with a search for lower electronic states, in the DFT code (108 atoms): 442 s on 16 vCPUs (AMD EPYC).", "PBEsol stresses of the perfect crystal, for its lattice, in the DFT code (1 atoms): 6 s on 16 vCPUs (AMD EPYC).", "PBEsol single point, with a search for lower electronic states, in the DFT code (108 atoms): 244 s on 16 vCPUs (AMD EPYC).", "PBEsol single point, with a search for lower electronic states, in the DFT code, 2 runs (108 to 294 atoms): 25 to 79 s each on one H100.", "RPBE stresses of the perfect crystal, for its lattice, in the DFT code (1 atoms): 5 s on 16 vCPUs (AMD EPYC).", "RPBE single point, with a search for lower electronic states, in the DFT code (108 atoms): 301 s on 16 vCPUs (AMD EPYC).", "RPBE single point, with a search for lower electronic states, in the DFT code, 6 runs (108 to 293 atoms): 24 to 97 s each on one H200.", "r²SCAN relaxation, 11 runs (293 to 294 atoms): 298 to 952 s each on 16 vCPUs (AMD EPYC, Intel Xeon).", "PBEsol single point, with a search for lower electronic states, in the DFT code, 5 runs (293 atoms): 42 to 79 s each on one H200.", "r²SCAN relaxation, 6 runs (293 to 294 atoms): 16 to 29 s each on one H200.", "r²SCAN relaxation, 4 runs (293 to 294 atoms): 25 to 107 s each on one H100.", "r²SCAN single point, with a search for lower electronic states, in the DFT code (294 atoms): 286 s on one H100.", "RPBE single point, with a search for lower electronic states, in the DFT code (294 atoms): 88 s on one H100."]}